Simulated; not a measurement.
{"material": "amorphous Sb₄₂As₁₉Se₃₉", "nominal_atomic_percent": {"As": 19.0, "Sb": 42.0, "Se": 39.0}, "how_its_cells_were_made": "A learned potential (a NEP) cooled 6 melts of about 100 atoms (starting temperature 1200 K) at 0.7 K/ps, under 0.3 GPa, and another, PET-MAD, annealed them. VASP, in r²SCAN+rVV10 without spin, then relaxed each glass's atoms and volume at 0 K. The melts were cooled under a load, which was chosen to bring six trial glasses near their measured densities. So fast a quench leaves more disorder than a real glass has, and the composition may really crystallise or unmix.", "cell": "Number 1 of 6. One cell's values scatter about the glass's.", "atoms_in_the_cell": {"As": 19, "Sb": 41, "Se": 38}, "structure": {"method": "A learned potential's quench, last relaxed in r²SCAN+rVV10 by our DFT code.", "cubic_cell_side_angstrom": 14.278, "positions_angstrom": {"As": [[12.87, 10.42, 2.34], [0.94, 4.55, 8.52], [12.97, 0.09, 10.85], [3.91, 1.56, 9.17], [1.71, 9.36, 10.3], [6.03, 6.88, 7.9], [6.5, 8.17, 5.75], [1.26, 4.01, 6.16], [10.14, 7.89, 3.46], [13.28, 7.68, 7.89], [8.93, 10.38, 7.88], [0.83, 11.03, 3.18], [1.08, 10.55, 8.27], [0.89, 0.77, 3.86], [5.63, 8.95, 9.24], [5.67, 10.11, 7.05], [8.95, 0.22, 2.24], [9.34, 0.43, 14.08], [11.22, 5.84, 2.76]], "Sb": [[12.95, 3.26, 9.14], [2.15, 1.49, 6.11], [9.26, 13.82, 9.84], [2.97, 9.78, 6.46], [11.45, 2.08, 13.92], [3.26, 14.07, 3.02], [2.45, 8.86, 3.64], [2.95, 6.65, 11.96], [12.99, 12.7, 13.07], [4.91, 11.96, 10.3], [6.12, 3.09, 9.19], [6.79, 6.92, 1.7], [13.56, 9.21, 11.63], [3.95, 4.01, 2.6], [8.98, 4.05, 11.35], [0.31, 3.12, 0.92], [9.17, 3.52, 7.03], [2.19, 13.02, 8.39], [8.11, 9.4, 10.26], [7.71, 12.09, 1.87], [4.02, 0.18, 11.5], [3.07, 10.77, 12.18], [12.88, 5.09, 4.76], [14.11, 6.65, 10.32], [6.39, 4.72, 14.01], [5.83, 1.11, 0.22], [9.1, 7.94, 6.49], [5.0, 8.57, 12.53], [8.33, 13.46, 5.29], [1.93, 12.29, 1.12], [9.35, 4.01, 3.29], [3.78, 4.97, 6.35], [12.24, 9.15, 4.63], [11.41, 11.4, 7.94], [10.18, 9.28, 1.12], [2.48, 3.47, 10.41], [14.2, 12.81, 5.01], [11.89, 12.82, 3.11], [4.15, 7.86, 0.94], [13.46, 7.06, 0.77], [7.18, 12.33, 7.68]], "Se": [[10.55, 2.48, 5.07], [0.2, 0.3, 7.75], [9.74, 4.05, 13.82], [3.05, 7.3, 7.57], [3.32, 1.51, 0.97], [5.75, 12.79, 0.25], [6.36, 12.18, 4.04], [4.38, 2.53, 4.64], [1.4, 4.65, 2.69], [4.32, 10.11, 2.31], [14.08, 2.18, 11.31], [7.35, 5.98, 11.97], [7.21, 1.77, 7.16], [6.93, 1.52, 2.54], [12.25, 2.63, 2.12], [14.14, 7.35, 4.36], [10.46, 12.58, 13.8], [11.61, 8.83, 9.12], [10.85, 1.31, 10.98], [8.07, 5.17, 5.29], [10.91, 11.85, 10.48], [11.29, 7.64, 13.72], [0.83, 8.73, 13.76], [11.88, 5.79, 7.1], [7.17, 11.52, 11.52], [10.04, 11.55, 4.65], [7.78, 8.76, 0.21], [8.42, 6.58, 8.62], [13.8, 4.95, 13.55], [7.19, 2.07, 11.33], [2.99, 12.45, 5.78], [4.19, 6.26, 4.16], [4.26, 5.37, 10.08], [3.76, 4.85, 13.69], [1.66, 13.37, 11.26], [14.02, 13.81, 0.93], [11.93, 5.25, 10.52], [10.45, 14.03, 7.54]]}}, "density": {"method": "The volume that VASP's r²SCAN+rVV10 gave after the learned potential's quench.", "known_error": "It was about 4% under the measured density in 32 chalcogenide glasses and films.", "g_per_cm3": 5.37}, "thermal_conductivity": {"method": "Calculated by the harmonic theory of Allen and Feldman, in r²SCAN+rVV10 without spin, by our plane-wave PAW DFT code. That relaxed the cell's atoms again at its volume, to 0.003 eV/Å, and found its force constants by perturbation theory, at 300 eV and Γ. They were interpolated to 4×4×4 wavevectors. The long-ranged forces of the Born charges are left out in this cell, where the filled and empty levels at that k-point, which may be a defect's, lie within 0.5 eV, and the levels there are smeared by 0.05 eV. A mode's diffusivity sums its couplings to the others by the heat flux, and we gave that sum's delta function a Gaussian's standard deviation of 0.35 meV, which is four spacings of the lower half of the modes. The modes have Bose–Einstein statistics, and the structure is frozen at every temperature. Anharmonicity, the long free paths of sound waves, any electrons' heat and a film's interfaces are left out.", "known_error": "It usually reads low, and it failed its check on changes. For about 35 chalcogenide glasses and films at room temperature, it gave a median of about 0.75 of the measured value, and 0.6 to 1.15 for eight in ten. Most bulk selenides read about 0.7, as did Ge₂Sb₂Te₅, the best-measured film, while one laboratory's films and two Te-rich glasses mostly read high. It followed the changes among bulk Ge–Ga–Se glasses, but among like tellurides it did worse than assuming none. Other temperatures are unchecked, and many such glasses soften or crystallise below 600 K.", "at_300_k_w_per_m_k": 0.163, "along_x_y_and_z_at_300_k_w_per_m_k": [0.159, 0.17, 0.159], "by_temperature_w_per_m_k": {"100 K": 0.148, "150 K": 0.157, "200 K": 0.16, "250 K": 0.162, "300 K": 0.163, "400 K": 0.163, "500 K": 0.164, "600 K": 0.164}}, "run_times": ["r²SCAN+rVV10 relaxation, perturbation theory and Allen–Feldman sums in our DFT code (98 atoms): 864 s on 16 vCPUs (AMD EPYC)."]}